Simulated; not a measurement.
{"formula": "LaMn2Ge2", "space_group": "I4/mmm", "property": "magnetic ground state among collinear orders", "method": {"name": "r²SCAN", "program": "dft", "known_error": "On metals of V to Ni other than oxides and halides in our tests, it told rightly whether a magnet has a net moment or is an antiferromagnet in 82 of 96, made strong magnets' net moments 14% too large on average, and gave moments to 13 of 22 that have no magnetic order."}, "notes": ["The moments are spins alone, and a site's is that within a sphere whose radius is about 0.4 of its atom's shortest bond.", "r²SCAN can give a metal moments that are too large, or that the real one lacks, and can choose the wrong order.", "r²SCAN's large moments on Mn made several metals' volumes over 5% too large in our tests."], "caution": "Some of these results are doubtful; see the notes after them.", "values": {"magnetic_order": "antiferromagnetic", "kind_of_order_is_decided_in_this_method": true, "net_moment_μB_per_formula_unit": 0.0, "site_moments_μB": {"Mn": [3.72, -3.72]}, "list_of_orders": [{"order": "the ground state's order (spins opposed in all of the Mn–Mn pairs at 3.00 Å and half at 5.58 Å)", "energy_meV_per_magnetic_atom": -100}, {"order": "spins opposed in all of the Mn–Mn pairs at 3.00 Å and none at 5.58 Å", "energy_meV_per_magnetic_atom": -88}, {"order": "spins opposed in all of the Mn–Mn pairs at 3.00 Å and all at 5.58 Å", "energy_meV_per_magnetic_atom": -87}, {"order": "spins opposed in half of the Mn–Mn pairs at 3.00 Å and half at 5.58 Å", "energy_meV_per_magnetic_atom": -27}, {"order": "parallel spins", "energy_meV_per_magnetic_atom": 0}]}, "measured": ["The measured magnetic order is ferromagnetic, in a conical spiral with its net moment along c, at 28 K, by neutron diffraction, on a powder (Siebeneichler et al., Scientific Reports, 2022).", "The measured net moment is about 3.12 μB per formula unit, the net moment of a noncollinear order, at 10 K, by SQUID magnetometry, on a single crystal (Gong et al., arXiv:2102.05837, 2021).", "The measured ordered moment of its Mn atoms is about 3.13 μB, the total of in-plane spiral and ferromagnetic components, at 28 K, by neutron diffraction, on a powder (Siebeneichler et al., Scientific Reports, 2022).", "A real order can be non-collinear, or repeat over a longer distance than any of the few arrangements that are calculated.", "A measured moment includes the orbital part, which a calculation without spin–orbit coupling leaves out.", "An ordered moment that is measured by neutrons includes the orbital part, and in an antiferromagnet is lowered by zero-point fluctuations of the spins, while a calculated one is the spin within a sphere.", "Measured: saturation moment per atom 0.6 μB (ThCr2Si2 type, powder, 4.2 K, at 20 kOe, Faraday method).", "Measured: saturation moment per atom 0.62 μB (single crystal, 0 K, magnetization)."], "structure": {"cell": {"a": 4.235, "c": 11.003}, "sites": [["La", "2a", 0, 0, 0], ["Mn", "4d", 0, 0.5, 0.25], ["Ge", "4e", 0, 0, 0.3798]], "relaxed_in": "r²SCAN", "starting_structure": "a calculated one from the Materials Project"}, "ground_state": {"method": "r²SCAN", "program": "dft", "energy_above_hull_meV_per_atom": 0}, "notes_on_the_results": {"notes": ["By their coarse meshes of k-points, the list's energies can be several meV off.", "Spins are opposed in all of the Mn–Mn pairs at 2.99 Å and in none at 4.23 Å.", "This is the lowest state found from nine collinear starts. The list's distances and energies, per Mn, are from rougher runs with fewer k-points, on the structure relaxed from parallel spins. With the two compared states relaxed and with the full k-points, this state lies 113 meV per Mn below parallel spins. The list leaves out further states, from +29 up.", "In its magnetic order, a distortion shifts atoms by up to 0.03 Å, which is averaged out in the structure that is given."]}}